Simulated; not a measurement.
{"formula": "Ca3Ag3Zn8", "space_group": "Immm", "property": "optical response and colour of a metal", "method": {"name": "r²SCAN", "program": "dft", "known_error": "In our tests on 21 metals, its reflectance near 633 nm missed the measured one by 4 percentage points in the median, but by 19 to 28 in copper, TiN and AuAl₂, and in an earlier test by 38 in VN."}, "notes": ["The spectrum is that of independent particles, without local fields or spin–orbit coupling. The free electrons' damping isn't calculated, but taken as 0.1 eV. The transitions between bands are smeared by 0.1 eV, and their lifetimes, which would smooth peaks and dips, are left out.", "A reflectance is a flat surface's at normal incidence, and the colour is that of its mirror reflection in daylight. They and ε are means over polarisations. The film is free-standing and has that mean ε, and the sunlight is AM1.5G. The sphere is far smaller than the wavelength, and a value for a range is a mean over photon energy.", "r²SCAN puts the filled d bands of Ag too high, so any transitions from them begin too low, in a true metal by some tenths of an eV.", "The lowest plasmon is taken as the first energy at which ε₁ rises through zero with an ε₂ under 2, or under 5 if that zero is sharp. The strongest peak of energy loss can lie far higher. Over 8 eV ε₁ often grazes zero, so the plasmon can be many eV wide, and another zero could have counted. Its energy hasn't been tested against measurement."], "structure": {"cell": {"a": 4.411, "b": 9.052, "c": 13.228}, "sites": [["Ca", "2a", 0, 0, 0], ["Ca", "4i", 0, 0, 0.3057], ["Ag", "2d", 0.5, 0, 0.5], ["Ag", "4h", 0, 0.213, 0.5], ["Zn", "8l", 0, 0.276, 0.1336], ["Zn", "8l", 0, 0.3584, 0.3261]], "relaxed_in": "r²SCAN", "starting_structure": "a calculated one from the Alexandria database"}, "values": {"unscreened_plasma_energy_of_free_electrons_eV": 4.84, "least_unscreened_plasma_energy_over_polarisations_eV": 4.41, "polarisation_of_plasmon_and_onset": "along a", "lowest_plasmon_eV": 10.64, "interband_onset_eV": null, "reflectance_percent": {"450 nm": 68, "550 nm": 75, "633 nm": 77, "650 nm": 78}, "permittivity_at_633_nm": {"ε1": -18, "ε2": 14}, "interband_ε2": {"0.5 eV": 96, "0.75 eV": 57, "1 eV": 48, "1.25 eV": 38, "1.5 eV": 29, "2 eV": 13, "3 eV": 6.4, "5 eV": 4.3}, "plasmonic_quality_−ε1/ε2_at_633_nm": 1.3, "colour_CIELAB": {"L*": 89, "a*": -1, "b*": 5, "C*": 5}, "sunlight_absorbed_by_an_opaque_piece_percent": 24, "daylight_through_a_10_nm_film_percent": 29, "width_of_hyperbolic_range_eV": 0.0, "absorption_of_a_small_sphere_in_water_um2_per_um3": {"400 to 700 nm": 19, "700 to 1350 nm": 3.0}, "mean_interband_ε2_from_800_to_2500_nm": 49}, "ground_state": {"method": "r²SCAN", "program": "dft", "energy_above_hull_meV_per_atom": 12, "magnetic_order": "none"}, "notes_on_the_results": {"notes": ["The free electrons' plasma energy is 4.84 eV (5.5 along a, 4.4 along b and 4.5 along c). The plasmon is given for light polarised along a, where the crystal conducts best. With the transitions between bands, the lowest plasmon lies at 10.64 eV, where that polarisation's ε₁ rises through zero and ε₂, with the free electrons' part, is 0.79.", "Up to 8 eV, the mean ε₂ of the transitions between bands has a local peak of 4.4 at 5.2 eV. For light polarised along a, the ε₂ of the transitions between bands is already over 1 at 0.3 eV, the lowest energy that is looked at, so no onset is given. A clear window, in which it stays under 1 just above the plasmon, is looked for only where the plasmon lies under 5 eV.", "At 633 nm, depending on the polarisation, it reflects 78% along a, 77% along b and 76% along c, a contrast of 2 points.", "Between 0.5 and 5 eV, a small sphere of it in water absorbs with its most prominent peak at 3.92 eV, where its cross-section for each volume is 111 μm² per μm³ and ε is −3.3 + 3.5i for the polarisation that absorbs most. The sphere's plasmon needs ε₁ near −3.5 and a small ε₂."]}, "run_times": {"this_property": ["r²SCAN single point with independent-particle optics (14 atoms, 288 k-points, 144-point k-mesh for the optics, 185 bands, k·p interpolation between the k-points): 48 s on 16 vCPUs (AMD EPYC)."]}}